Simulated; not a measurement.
{"formula": "Sr5Ca2Bi5", "space_group": "C2/m", "property": "electric field gradients and quadrupole couplings", "method": {"name": "r²SCAN+rVV10", "program": "dft", "known_error": "In our tests on 74 crystals, 83 quadrupole couplings of various elements lay typically 10% from the measured ones, and within 25% four times in five, though small ones can be far off."}, "notes": ["The gradients are for atoms at rest. Vzz is the tensor's principal value of largest size. A coupling is the size of eQVzz/h, for the isotope's tabulated quadrupole moment Q (Stone, IAEA, INDC(NDS)-0833, 2021, and for Bi arXiv:2503.19488). A site's number counts its element's sites in the structure's order. The gradients are calculated with harder PAW data than usual, which can change the gradients at elements other than Bi by about a tenth.", "Spin–orbit coupling is left out, which can move the gradients at and beside Bi. In our tests it moved some heavy elements' by next to nothing, and Bi's in Bi₂Se₃ by over half."], "caution": "Some of these results are doubtful; see the notes after them.", "structure": {"cell": {"a": 16.275, "b": 4.526, "c": 13.534, "beta": 107.27}, "sites": [["Sr", "2a", 0, 0, 0], ["Sr", "4i", 0.1594, 0, 0.5511], ["Sr", "4i", 0.247, 0, 0.8576], ["Ca", "4i", 0.4525, 0, 0.7103], ["Bi", "2d", 0, 0.5, 0.5], ["Bi", "4i", 0.1896, 0, 0.3034], ["Bi", "4i", 0.3889, 0, 0.0914]], "relaxed_in": "r²SCAN+rVV10", "starting_structure": "a calculated one from the Alexandria database"}, "values": {"sites": {"Sr1": {"Vzz_1e21_V_per_m2": 9.59, "asymmetry": 0.3, "isotope": "87Sr", "quadrupole_coupling_size_MHz": 70.7, "highest_NQR_line_MHz": 11.7}, "Sr2": {"Vzz_1e21_V_per_m2": 5.72, "asymmetry": 0.39, "isotope": "87Sr", "quadrupole_coupling_size_MHz": 42.2, "highest_NQR_line_MHz": 6.95}, "Sr3": {"Vzz_1e21_V_per_m2": 3.47, "asymmetry": 0.7, "isotope": "87Sr", "quadrupole_coupling_size_MHz": 25.6, "highest_NQR_line_MHz": 4.09}, "Ca": {"Vzz_1e21_V_per_m2": 1.43, "asymmetry": 0.86, "isotope": "43Ca", "quadrupole_coupling_size_MHz": 1.41, "highest_NQR_line_MHz": 0.278}, "Bi1": {"Vzz_1e21_V_per_m2": 36.0, "asymmetry": 0.21, "Vzz_axis": "along b", "isotope": "209Bi", "quadrupole_coupling_size_MHz": 367, "highest_NQR_line_MHz": 61.0}, "Bi2": {"Vzz_1e21_V_per_m2": 15.4, "asymmetry": 0.15, "Vzz_axis": "at 78° to its shortest bond (to Ca)", "isotope": "209Bi", "quadrupole_coupling_size_MHz": 157, "highest_NQR_line_MHz": 26.1}, "Bi3": {"Vzz_1e21_V_per_m2": 43.6, "asymmetry": 0.22, "Vzz_axis": "along b", "isotope": "209Bi", "quadrupole_coupling_size_MHz": 444, "highest_NQR_line_MHz": 73.8}}}, "ground_state": {"method": "r²SCAN+rVV10", "program": "dft", "energy_above_hull_meV_per_atom": 90, "magnetic_order": "none"}, "notes_on_the_results": {"notes": ["At Bi1, a coarser mesh of k-points changes the gradient by 8%.", "By Löwdin's projections, Bi1's p orbital along the axis of Vzz holds 1.24 electrons, and the two across it 1.41 each on average; Bi2's p orbital along the axis of Vzz holds 1.36 electrons, and the two across it 1.38 each on average; Bi3's p orbital along the axis of Vzz holds 1.22 electrons, and the two across it 1.40 each on average. These counts move charge from anions to cations, so they compare only between sites with like neighbours, and to about 0.03 electron. In our tests an imbalance of under 0.2 electron followed the gradient poorly.", "At Sr1, Sr2, Sr3 and Ca, a coarser mesh of k-points may change the gradient by up to a quarter, or by 0.04 × 10²¹ V/m² where it is small.", "Where the asymmetry is near 1, Vzz's sign and axis say little."]}, "run_times": {"this_property": ["r²SCAN+rVV10 single point with electric field gradients, 2 runs (12 atoms, 800 eV cutoff): 52 s (225 k-points) and 56 s (400 k-points) on 16 vCPUs (AMD EPYC).", "r²SCAN+rVV10 single point (12 atoms, 225 k-points): 27 s on 16 vCPUs (AMD EPYC).", "Together these used 36 vCPU-minutes."]}}